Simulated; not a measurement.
{"formula": "V2Ru", "space_group": "I4/mmm", "property": "relaxed structure and formation energy", "method": {"name": "r²SCAN", "program": "dft", "known_error": "On alloys and other crystals with few anions or none in our tests, it missed measured formation enthalpies by 0.05 eV per atom and volumes by 1.5% on average. Its competing phases and elements may have used one too. Put on one zero, their energies agreed within 0.13 meV per atom in nine of ten, but about one magnetic run in fifty ended in another state."}, "notes": ["A learned potential took the relaxation's first steps, and DFT finished it. No distortion of lower symmetry was looked for, except any that an order of spins or orbitals brings, so the crystal may be unstable against one.", "The hull is built from a list of measured and predicted phases of these elements, in the same method. Most of those were relaxed by a learned potential and then loosely by DFT, which in a few left the potential's cell as it was.", "In our tests the cohesive energies of 22 transition metals missed by 0.4 eV per atom on average, and a compound carries its elements' errors in proportion.", "The states at the Fermi level are averaged over about 0.1 eV.", "The formation energy is relative to bcc V and hcp Ru.", "Our list of phases has no other structure of this formula, so none was compared."], "values": {"formation_energy_eV_per_atom": -0.375, "energy_above_hull_meV_per_atom": 0, "cohesive_energy_eV_per_atom": 5.59, "band_gap_eV": 0.0, "states_at_fermi_level_per_eV_per_atom": 0.67, "unenhanced_sommerfeld_coefficient_mJ_per_K2_per_mol_of_atoms": 1.59, "density_g_per_cm3": 8.52, "volume_Å3_per_atom": 13.19, "magnetic_order": "none", "dimensions_of_bonding": 3, "is_polar": false, "nearest_neighbours_Å": {"V–V": 2.55, "V–Ru": 2.59}, "neighbours": {"V": "9 V (4 at 2.55, 4 at 2.96 and 1 at 3.05 Å) and 5 Ru (4 at 2.59 and 1 at 2.99 Å)", "Ru": "10 V (8 at 2.59 and 2 at 2.99 Å) and 4 Ru at 2.96 Å"}, "lowest_mixture_of_other_formulas": [{"formula": "V11Ru5", "space_group": "C2/m", "share_of_atoms": 0.667, "formation_energy_eV_per_atom": -0.363, "structure_is_from": "our own calculations"}, {"formula": "V5Ru3", "space_group": "Cmmm", "share_of_atoms": 0.333, "formation_energy_eV_per_atom": -0.367, "structure_is_from": "Alexandria"}], "energy_above_that_mixture_meV_per_atom": -10}, "structure": {"cell": {"a": 2.961, "c": 9.026}, "sites": [["V", "4e", 0, 0, 0.3311], ["Ru", "2a", 0, 0, 0]], "relaxed_in": "r²SCAN", "before_relaxation": {"source": "a calculated one, made by putting other elements into a structure from the Materials Project or the Crystallography Open Database and relaxing it with the learned potential PET-OMat", "space_group": "I4/mmm", "cell": {"a": 2.984, "c": 9.039}, "sites": [["V", "4e", 0, 0, 0.3306], ["Ru", "2a", 0, 0, 0]]}}, "notes_on_the_results": {"notes": ["The relaxed crystal is itself among the listed phases, one from OQMD.", "No lower state came from starting with parallel or opposed spins."]}, "run_times": {"relaxation_and_ground_state": ["r²SCAN single point, 10 runs: from 5 s (3 atoms, 800 k-points, light settings) to 11 s (6 atoms, 400 k-points, spin-polarised, light settings) on 4 vCPUs (AMD EPYC), summing to 78 s.", "r²SCAN relaxation (3 atoms, 972 k-points, 6 steps): 7 s on 4 vCPUs (AMD EPYC).", "r²SCAN relaxation (3 atoms, 6,561 k-points, 6 steps): 10 s on 16 vCPUs (AMD EPYC).", "r²SCAN single point with band energies (3 atoms, 1,125 k-points, bands at 544 k-points): 10 s on 4 vCPUs (AMD EPYC).", "Together these used 9.0 vCPU-minutes."]}}